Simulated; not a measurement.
{"formula": "PtS", "space_group": "P4_2/mmc", "property": "relaxed structure and ground state", "method": {"name": "rev-vdW-DF2", "program": "VASP 6.6.1", "in_general": "The crystal is relaxed with density functional theory in VASP, a plane-wave PAW code, using rev-vdW-DF2, a nonlocal van der Waals functional, with spin. DFT starts from a learned potential's guess (PET-MAD or PET-OMat) where that lies near the starting structure, and from the starting structure too where the guess goes far. A few collinear magnetic orders are tried wherever a moment survives, and the relaxation keeps the starting symmetry unless such an order lowers it. All this is at 0 K, for perfectly ordered crystals, without zero-point energy, spin–orbit coupling or a Hubbard U. VASP gives the energies, forces and stresses, and our own optimiser moves the atoms and the cell, with the stress corrected for the finite cutoff."}, "structure": {"cell": {"a": 3.498, "c": 6.139}, "sites": [["Pt", "2c", 0, 0.5, 0], ["S", "2e", 0, 0, 0.25]], "relaxed_in": "rev-vdW-DF2", "starting_structure": "a measured one from the Crystallography Open Database", "before_relaxation": {"space_group": "P4_2/mmc", "cell": {"a": 3.47, "c": 6.1}, "sites": [["Pt", "2c", 0, 0.5, 0], ["S", "2e", 0, 0, 0.25]]}}, "values": {"volume_Å3_per_atom": 18.78, "density_g_per_cm3": 10.04, "formation_energy_eV_per_atom": -0.432, "band_gap_eV": 0.41, "least_direct_gap_eV": 0.41, "magnetic_order": "none"}, "measured": ["Measured at an unlisted temperature: a = 3.470 Å and c = 6.100 Å (Bannister, Mineralogical Magazine and Journal of the Mineralogical Society, 1932; COD 1011334). Cells that old were often given in kX units, and so may be 0.2% too short. The relaxed volume is 2.3% larger."], "notes_on_the_results": {"notes": ["Relaxed PtS: space group P4_2/mmc, 4 atoms in the primitive cell, 18.78 Å³ per atom, 10.04 g/cm³", "Neighbours: Pt has 4 S at 2.33 Å [PtS₄ square, angles 83 to 97°]. S has 4 Pt at 2.33 Å. The shortest Pt–Pt distance is 3.50 Å.", "Formation energy: −0.432 eV per atom, from fcc Pt (space group Fm-3m) and orthorhombic S₈ (space group Fddd).", "Magnetism: no moments survive from a start with parallel spins.", "Band gap (rev-vdW-DF2): 0.41 eV, direct, at M."]}, "run_times": {"this_calculation": ["VASP, rev-vdW-DF2 single point, 3 runs (4 atoms): from 17 s (64 k-points, spin-polarised, light settings) to 27 s (288 k-points) on 16 vCPUs, summing to 68 s.", "The learned potential PET-OMat, finite-difference Hessian to precondition DFT's relaxation (4 atoms): 9 s on 4 vCPUs (AMD EPYC).", "VASP, rev-vdW-DF2 relaxation (4 atoms, 128 k-points, 3 steps): 47 s on 16 vCPUs (Intel Xeon).", "VASP, rev-vdW-DF2 single point with band energies (4 atoms, 294 k-points, bands at 165 k-points): 39 s on 16 vCPUs (AMD EPYC).", "Together these used 42 vCPU-minutes."]}}